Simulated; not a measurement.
{"formula": "InNb4Te8", "space_group": "Imm2", "property": "relaxed structure and formation energy", "method": {"name": "r²SCAN+rVV10", "program": "dft"}, "notes": ["A learned potential took the relaxation's first steps, and DFT finished it. No distortion of lower symmetry was looked for, except any that an order of spins or orbitals brings, so the crystal may be unstable against one.", "The values with spin–orbit coupling rest on a further run, with no atom moved and the spins started along c. All the others leave it out.", "The hull is built from a list of measured and predicted phases of these elements, in the same method. Most of those were relaxed by a learned potential and then loosely by DFT, which in a few left the potential's cell as it was.", "In our tests the cohesive energies of 22 transition metals missed by 0.4 eV per atom on average, and a compound carries its elements' errors in proportion.", "A label such as Nb1 counts that element's sites, in the structure's order.", "The formation energy is relative to fcc In, bcc Nb and trigonal Te.", "r²SCAN+rVV10 can choose the wrong magnetic order, or give one to a crystal that really has none."], "caution": "Some of these results are doubtful; see the notes after them.", "structure": {"cell": {"a": 7.908, "b": 8.123, "c": 11.311}, "sites": [["In", "2a", 0, 0, 0], ["Nb", "4c", 0.1903, 0, 0.4118], ["Nb", "4d", 0, 0.2103, 0.6073], ["Te", "4c", 0.2638, 0, 0.6485], ["Te", "4c", 0.2754, 0, 0.1502], ["Te", "4d", 0, 0.2753, 0.3727], ["Te", "4d", 0, 0.2856, 0.8697]], "relaxed_in": "r²SCAN+rVV10", "before_relaxation": {"source": "a guess, made by putting other elements into another crystal's structure, and relaxing or resizing it with learned potentials", "space_group": "F-43m", "cell": {"a": 11.404}, "sites": [["In", "4a", 0, 0, 0], ["Nb", "16e", 0.3997, 0.3997, 0.3997], ["Te", "16e", 0.1406, 0.1406, 0.1406], ["Te", "16e", 0.6344, 0.6344, 0.6344]]}}, "values": {"formation_energy_eV_per_atom": -0.534, "energy_above_hull_meV_per_atom": 0, "cohesive_energy_eV_per_atom": 4.36, "band_gap_eV": 0.18, "gap_is_direct": false, "least_direct_gap_eV": 0.19, "density_g_per_cm3": 6.89, "volume_Å3_per_atom": 27.95, "magnetic_order": "ferromagnetic", "kind_of_order_is_decided_in_this_method": true, "net_moment_μB_per_formula_unit": 1.0, "formation_energy_with_spin_orbit_eV_per_atom": -0.527, "band_gap_with_spin_orbit_eV": 0.17, "dimensions_of_bonding": 3, "is_polar": true, "nearest_neighbours_Å": {"Nb–Te": 2.71, "In–Te": 2.75}, "neighbours": {"In": "4 Te (2 at 2.75 and 2 at 2.76 Å) [InTe₄ tetrahedron, angles 104 to 115°]", "Nb1 and Nb2": "6 Te at 2.71 to 3.04 Å and 3 Nb at 3.01 to 3.42 Å [NbTe₆ octahedron, uneven bonds, angles 70 to 110°]", "Te1 and Te3": "3 Nb at 2.71 to 2.74 Å", "Te2 and Te4": "1 In at 2.75 to 2.76 Å and 3 Nb at 2.99 to 3.04 Å"}, "lowest_mixture_of_other_formulas": [{"formula": "NbTe2", "space_group": "C2/m", "share_of_atoms": 0.577, "formation_energy_eV_per_atom": -0.547, "structure_is_from": "the Materials Project"}, {"formula": "Nb3Te4", "space_group": "P6_3/m", "share_of_atoms": 0.269, "formation_energy_eV_per_atom": -0.561, "structure_is_from": "the Materials Project"}, {"formula": "InTe", "space_group": "R3m", "share_of_atoms": 0.154, "formation_energy_eV_per_atom": -0.439, "structure_is_by_analogy": true}], "energy_above_that_mixture_meV_per_atom": 0}, "notes_on_the_results": {"notes": ["In a separate calculation of its elastic constants at 0 K, a strain lowered the structure's energy, so it came out mechanically unstable. These values are for it undistorted.", "The crystal's relaxation began in space group F-43m with 13 atoms in the primitive cell, and didn't keep that symmetry.", "Through its 4 Te, In shares corners with 12 Nb. Through its 6 Te, each Nb shares edges with 6 Nb, and corners with 3 In.", "Another structure of this formula, one built by analogy with a form of GaNb₄Se₈, in space group R3m, lies 1 meV per atom below the crystal, which counts as a tie, and has nearly the same volume.", "The band gap is indirect, from a point near k = (0, 0, 0.65) to the zone-boundary point k = (0, 0, 1). At their nearest, the two edges' k-points lie 0.19 Å⁻¹ apart. Both edges of the gap belong to the majority spin. The least direct gap within one spin lies at the zone-boundary point k = (0, 0, 1). Here k is in the reciprocal axes of the conventional cell.", "Spin–orbit coupling changes the gap by at most a third, and on average narrows the direct gaps by under a third of the least one, so the bands are taken not to be inverted by it.", "Calculated moments can open a gap as narrow as this crystal's in one that is really a metal, as r²SCAN's do in TaSe₂, though a real gap may also be wider."], "on_the_method": {"known_error": "On compounds with a large volume per atom in our tests, it missed measured formation enthalpies by 0.06 eV per atom and volumes by 1.7% on average. Its competing phases and elements may have used any of our builds. Put on one zero, their energies agreed within 0.13 meV per atom in nine of ten, but about one magnetic run in fifty ended in another state."}}, "run_times": {"relaxation_and_ground_state": ["The learned potential PET-MAD, first guess at the structure, which DFT may not use (13 atoms): 16 s on 4 vCPUs (AMD EPYC).", "r²SCAN+rVV10 single point, 5 runs (13 atoms): from 8 s (4×4×4 k-mesh, light settings) to 22 s (128 k-points, spin-polarised) on 4 vCPUs (AMD EPYC), summing to 77 s.", "r²SCAN+rVV10 single point, 6 runs (spin-polarised): from 15 s (13 atoms, 4×4×4 k-mesh, light settings) to 27 s (26 atoms, 64 k-points) on 16 vCPUs (AMD EPYC), summing to 2.0 min.", "r²SCAN+rVV10 relaxation, 7 runs: from 9 s (13 atoms, 5×5×5 k-mesh, 2 steps) to 2.2 min (26 atoms, 72 k-points, spin-polarised, 7 steps) on 16 vCPUs (AMD EPYC), summing to 8.1 min.", "r²SCAN+rVV10 relaxation (13 atoms, 4×4×4 k-mesh, 6 steps): 19 s on 4 vCPUs (AMD EPYC).", "r²SCAN+rVV10 single point with band energies, 3 runs (13 atoms, spin-polarised): from 18 s (45 k-points, bands at 14 k-points) to 45 s (128 k-points, bands at 77 k-points) on 16 vCPUs (AMD EPYC), summing to 93 s.", "r²SCAN+rVV10+SOC single point with band energies, 2 runs (13 atoms, 45 k-points): 40 s (bands at 14 k-points) and 44 s (with a search for the band edges over many further k-points) on 16 vCPUs (AMD EPYC).", "Together these used 3.6 vCPU-hours."]}}